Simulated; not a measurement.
{"formula": "Cs4NpS4", "space_group": "I-42m", "property": "Bader charges", "method": {"name": "r²SCAN+rVV10, with Bader's analysis of the density", "program": "our DFT code", "known_error": "In our tests on over 100 crystals, our DFT code's and VASP's mean charges of an element differed by 0.01 e in the median, and by about 0.3 e at most, in perchlorates, where our DFT code's match a calculation with all the electrons."}, "notes": ["A Bader charge is not an oxidation state: in a salt it's usually smaller, and in an alloy it also counts how the atoms share the space.", "Our own script averages the atoms' charges, and gives any maximum of the density on a bond between two like atoms of a non-metal or metalloid to those atoms.", "The values leave out spin–orbit coupling.", "The remaining notes are on the crystal's structure and ground state.", "A partly filled 5f shell has several states in r²SCAN, and a calculation can end in one that is up to 0.1 eV per atom above the lowest, with another gap and another ranking of the magnetic orders.", "The ground state's moments on neptunium are the spins alone, without the orbital moments that spin–orbit coupling brings. The real moments on neptunium, and their order, may be quite different, or they may vanish.", "r²SCAN puts the filled 5f levels of neptunium too high and the empty ones too low, so the real gap may be much wider than r²SCAN's.", "With spin–orbit coupling a gap in r²SCAN+rVV10 is usually too narrow, so it needn't be nearer the real one than the gap without.", "r²SCAN+rVV10 can choose the wrong magnetic order, or give one to a crystal that really has none."], "caution": "The crystal's structure or ground state is in some doubt; see the notes after the results.", "values": {"mean_charges_e": {"Cs": 0.79, "Np": 1.84, "S": -1.25}, "mean_basin_volumes_Å3": {"Cs": 40.1, "Np": 21.6, "S": 41.9}}, "structure": {"cell": {"a": 7.094, "c": 14.093}, "sites": [["Cs", "8i", 0.1938, 0.1938, 0.3551], ["Np", "2a", 0, 0, 0], ["S", "8i", 0.2041, 0.2041, 0.108]], "relaxed_in": "r²SCAN+rVV10", "starting_structure": "a calculated one from the Alexandria database"}, "ground_state": {"method": "r²SCAN+rVV10", "program": "our DFT code", "energy_above_hull_meV_per_atom": 72, "magnetic_order": "antiferromagnetic", "kind_of_order_is_decided_in_this_method": false}, "notes_on_the_results": {"notes": ["The remaining notes are on the crystal's structure and ground state.", "The magnetic order is undecided, since the states that were compared may fill their orbitals differently.", "In its magnetic order, a distortion strains the crystal by up to 0.3% and shifts atoms by up to 0.02 Å, which is averaged out in the structure that is given."]}, "run_times": {"this_property": ["Our DFT code, r²SCAN+rVV10 single point with Bader charges (18 atoms, 64 k-points, spin-polarised): 46 s on 16 vCPUs (AMD EPYC)."]}}